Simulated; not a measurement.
{"formula": "Nb2Rh9Pd", "space_group": "P4/mmm", "property": "Bader charges", "method": {"name": "r²SCAN, with Bader's analysis of the density", "program": "our DFT code", "known_error": "In our tests on over 100 crystals, our DFT code's and VASP's mean charges of an element differed by 0.01 e in the median, and by about 0.3 e at most, in perchlorates, where our DFT code's match a calculation with all the electrons."}, "notes": ["Sites are numbered by element in the order of the structure's list, and are given only where an element's atoms differ by 0.05 e or more.", "A Bader charge is not an oxidation state: in a salt it's usually smaller, and in an alloy it also counts how the atoms share the space.", "Our own script averages the atoms' charges, and gives any maximum of the density on a bond between two like atoms of a non-metal or metalloid to those atoms.", "Electrons between the atoms, as in an electride, count as an atom's unless the density has a maximum there."], "values": {"mean_charges_e": {"Nb": 1.52, "Rh": -0.33, "Pd": -0.1}, "charges_of_unlike_sites_e": {"Rh1": -0.05, "Rh2": -0.48, "Rh3": -0.45, "Rh4": -0.26}, "mean_basin_volumes_Å3": {"Nb": 11.7, "Rh": 14.9, "Pd": 14.4}}, "structure": {"cell": {"a": 3.857, "c": 11.563}, "sites": [["Nb", "2g", 0, 0, 0.3303], ["Rh", "1c", 0.5, 0.5, 0], ["Rh", "2e", 0, 0.5, 0.5], ["Rh", "2h", 0.5, 0.5, 0.334], ["Rh", "4i", 0, 0.5, 0.1689], ["Pd", "1a", 0, 0, 0]], "relaxed_in": "r²SCAN", "starting_structure": "a calculated one from the Alexandria database"}, "ground_state": {"method": "r²SCAN", "program": "our DFT code", "energy_above_hull_meV_per_atom": 31, "magnetic_order": "none"}, "run_times": {"this_property": ["Our DFT code, r²SCAN single point with Bader charges (12 atoms, 486 k-points): 52 s on 4 vCPUs (Intel Xeon)."]}}